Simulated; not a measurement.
{"formula": "SrFeF5", "space_group": "C2/c", "property": "altermagnetism and spin splitting", "method": {"name": "r²SCAN+U (U = 2.5 eV on Fe)", "program": "dft", "known_error": "Its classing of a given order agreed with a second analysis for all 137 antiferromagnets in our tests, and r²SCAN overstated the largest splitting by 40% in the one metal that we set against photoemission (Yang et al., arXiv:2405.12575)."}, "notes": ["These values belong to the calculated collinear order, which may well not be the real one, and another order would have others.", "The remaining notes are on the crystal's structure and ground state.", "In our tests on five chlorides and bromides, the gap in r²SCAN with a U was up to 1.5 eV too narrow. We have tested no fluoride, whose gap may be several eV too narrow.", "r²SCAN+U can choose the wrong magnetic order, or give one to a crystal that really has none."], "caution": "Some of these results are doubtful; see the notes after them.", "values": {"is_altermagnet": true, "largest_spin_moment_within_a_sphere_μB": 4.04, "wave_type": "d", "mean_splitting_in_the_top_1_eV_of_filled_states_eV": 0.019, "mean_splitting_in_the_bottom_1_eV_of_empty_states_eV": 0.004, "largest_splitting_in_those_filled_states_eV": 0.103, "is_clearly_below_other_sorts_of_order": false, "best_other_order_less_best_altermagnet_meV_per_magnetic_atom": 0.0}, "structure": {"cell": {"a": 9.372, "b": 6.726, "c": 7.866, "beta": 114.91}, "sites": [["Sr", "4e", 0, 0.4533, 0.25], ["Fe", "4a", 0, 0, 0], ["F", "4e", 0, 0.064, 0.25], ["F", "8f", 0.0113, 0.2866, 0.9729], ["F", "8f", 0.2209, 0.0184, 0.613]], "relaxed_in": "r²SCAN+U (U = 2.5 eV on Fe)", "starting_structure": "a calculated one from the Alexandria database"}, "ground_state": {"method": "r²SCAN+U", "program": "dft", "energy_above_hull_meV_per_atom": 32, "magnetic_order": "antiferromagnetic"}, "notes_on_the_results": {"notes": ["In the calculated order, spins are opposed in all of the Fe–Fe pairs at 3.93 Å. The real crystal's pattern can be another.", "It is an altermagnet, of d-wave type. No translation or inversion takes one spin's atoms to the other's, but a twofold rotation does. So the two spins' bands are split, with a sign that changes across two surfaces through Γ. Of the orders that were searched, the best that isn't an altermagnet lies within 0.5 meV per Fe of it, which is too close to rank. That compares the best order of each sort on the structure and k-points of the search's rougher runs, and so leaves out what each gains by relaxing. The two oppose about the same shares of the near pairs of spins, so a list of orders by those shares may show them as one. An order that alternates from cell to cell is no altermagnet. For each of the 5 distinct ways to double the cell, the one that is most like this order was also run, with no atom moved from this order's own relaxed structure. The lowest of those, which alternates across the (100) planes, lies within 0.5 meV per Fe of it, which is too close to rank. The energy that is given for the best other order counts the lowest of the doubled cells too.", "The splittings leave out spin–orbit coupling, and are between each band and the same band of the other spin at its k-point. A mean splitting is over a mesh of 1,009 k-points that is skewed to keep off the planes where symmetry allows no splitting. The largest splitting found in the top 1 eV of the filled states is 0.10 eV, between −0.98 and −0.88 eV from the valence top, at a point near k = (0.33, 0.52, −0.53). Bands are paired in order of energy, which understates a splitting where they cross. Here k is in the reciprocal axes of the conventional cell.", "The remaining notes are on the crystal's structure and ground state.", "The crystal lies 32 meV per atom above another structure of this formula, a measured one (COD 1525539) in space group P2_1/c."]}, "run_times": {"this_property": ["r²SCAN+U single point with band energies (14 atoms, 196 k-points, bands at 504 k-points, spin-polarised): 39 s on 16 vCPUs (AMD EPYC).", "r²SCAN+U single point, 6 runs (spin-polarised): from 15 s (14 atoms, 96 k-points) to 30 s (28 atoms, 48 k-points) on 16 vCPUs, summing to 2.0 min.", "Together these used 43 vCPU-minutes."]}}